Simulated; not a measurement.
{"formula": "Mg8Ni2Pd", "space_group": "C2/m", "property": "relaxed structure and formation energy", "method": {"name": "r²SCAN", "program": "dft", "known_error": "On alloys and other crystals with few anions or none in our tests, it missed measured formation enthalpies by 0.05 eV per atom and volumes by 1.5% on average. Its competing phases and elements may have used any of our builds. Put on one zero, their energies agreed within 0.13 meV per atom in nine of ten, but about one magnetic run in fifty ended in another state."}, "notes": ["A learned potential took the relaxation's first steps, and DFT finished it. No distortion of lower symmetry was looked for, except any that an order of spins or orbitals brings, so the crystal may be unstable against one.", "The hull is built from a list of measured and predicted phases of these elements, in the same method. Most of those were relaxed by a learned potential and then loosely by DFT, which in a few left the potential's cell as it was.", "In our tests the cohesive energies of 22 transition metals missed by 0.4 eV per atom on average, and a compound carries its elements' errors in proportion.", "The states at the Fermi level are averaged over about 0.1 eV.", "A label such as Mg1 counts that element's sites, in the structure's order.", "The formation energy is relative to hcp Mg, ferromagnetic fcc Ni and fcc Pd (ferromagnetic in r²SCAN, unlike the real metal; the moments lower that metal by about 10 meV per Pd atom).", "Our list of phases has no other structure of this formula, so none was compared."], "structure": {"cell": {"a": 14.099, "b": 4.431, "c": 6.732, "beta": 113.94}, "sites": [["Mg", "4i", 0.1165, 0, 0.4536], ["Mg", "4i", 0.1759, 0, 0.9292], ["Mg", "4i", 0.3401, 0, 0.7737], ["Mg", "4i", 0.4612, 0, 0.2616], ["Ni", "4i", 0.2924, 0, 0.3472], ["Pd", "2a", 0, 0, 0]], "relaxed_in": "r²SCAN", "before_relaxation": {"source": "a calculated one from the Alexandria database", "space_group": "C2/m", "cell": {"a": 14.518, "b": 4.44, "c": 6.647, "beta": 112.57}, "sites": [["Mg", "4i", 0.1151, 0, 0.4515], ["Mg", "4i", 0.173, 0, 0.9284], ["Mg", "4i", 0.3294, 0, 0.7593], ["Mg", "4i", 0.4677, 0, 0.2514], ["Ni", "4i", 0.3015, 0, 0.3362], ["Pd", "2a", 0, 0, 0]]}}, "values": {"formation_energy_eV_per_atom": -0.158, "energy_above_hull_meV_per_atom": 66, "cohesive_energy_eV_per_atom": 2.62, "band_gap_eV": 0.0, "states_at_fermi_level_per_eV_per_atom": 0.39, "unenhanced_sommerfeld_coefficient_mJ_per_K2_per_mol_of_atoms": 0.92, "density_g_per_cm3": 3.61, "volume_Å3_per_atom": 17.47, "magnetic_order": "none", "dimensions_of_bonding": 3, "is_polar": false, "nearest_neighbours_Å": {"Mg–Ni": 2.62, "Mg–Pd": 2.71}, "neighbours": {"Mg1": "3 Ni (2 at 2.64 and 1 at 2.85 Å), 1 Pd at 2.82 Å and 8 Mg (6 at 2.90 to 3.01 and 2 at 3.39 Å)", "Mg2": "3 Ni (1 at 2.62 and 2 at 3.04 Å), 1 Pd at 2.71 Å and 8 Mg at 2.88 to 3.05 Å [distorted cuboctahedron]", "Mg3": "3 Ni (1 at 2.67 and 2 at 2.80 Å), 8 Mg at 2.90 to 3.05 Å and 2 Pd at 3.09 Å", "Mg4": "1 Ni at 2.67 Å, 9 Mg (7 at 2.88 to 3.03 and 2 at 3.39 Å) and 2 Pd at 3.02 Å", "Ni": "10 Mg at 2.62 to 3.04 Å", "Pd": "12 Mg at 2.71 to 3.09 Å [cuboctahedron]"}, "shortest_distances_of_other_pairs_Å": {"Ni–Ni": 3.55, "Ni–Pd": 3.83}, "lowest_mixture_of_other_formulas": [{"formula": "Mg2Ni", "space_group": "P6_222", "share_of_atoms": 0.545, "formation_energy_eV_per_atom": -0.123, "structure_is_from": "the Materials Project"}, {"formula": "Mg26Pd7", "space_group": "Fm-3", "share_of_atoms": 0.429, "formation_energy_eV_per_atom": -0.366, "structure_is_by_analogy": true}, {"formula": "Mg", "share_of_atoms": 0.026}], "energy_above_that_mixture_meV_per_atom": 66}, "notes_on_the_results": {"notes": ["No lower state came from starting with parallel or opposed spins."]}, "run_times": {"relaxation_and_ground_state": ["The learned potential PET-OMat, first guess at the structure, which DFT may not use (11 atoms): 8 s on 4 vCPUs (AMD EPYC).", "r²SCAN single point, 4 runs (11 atoms): from 11 s (160 k-points, light settings) to 17 s (200 k-points, light settings) on 4 vCPUs, summing to 55 s.", "r²SCAN single point, 9 runs: from 8 s (11 atoms, 160 k-points, spin-polarised, light settings) to 23 s (22 atoms, 100 k-points, spin-polarised, light settings) on 16 vCPUs, summing to 2.1 min.", "r²SCAN relaxation, 2 runs (11 atoms): 14 s (192 k-points, 6 steps) and 73 s (512 k-points, 7 steps) on 16 vCPUs.", "r²SCAN single point with band energies (11 atoms, 243 k-points, bands at 338 k-points): 24 s on 16 vCPUs (Intel Xeon).", "Together these used 68 vCPU-minutes."]}}